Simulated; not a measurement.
{"formula": "NiP2O6", "space_group": "C2/c", "property": "dielectric response", "method": {"name": "r²SCAN+U (U = 2.4 eV on Ni) finite displacements for the vibrations and the Born charges, by forces and Berry phases, and HSE06 perturbation theory for the electronic permittivity, at 0 K, in its magnetic order", "program": "dft", "known_error": "In our tests of this method on magnetic insulators in which HSE06 gave a value, most of them with a U, the electronic permittivity was typically 5% from the measured one (12 crystals, whose mean errors reached 10%), and the static one typically 7% (15, many measured at room temperature, whose mean errors reached 21%)."}, "notes": ["Perturbation theory here doesn't take r²SCAN with spin, so the electronic permittivity is HSE06's, on the same structure.", "The indices and the reflectance, at normal incidence, hold well below the gap and above the vibrations, and the polarisability is by Clausius and Mossotti's relation. A single permittivity is a mean over directions, and the single index and the reflectance follow from the mean electronic permittivity. The principal indices are listed lowest first, and the birefringence is their spread.", "Tensors have x along a and y in the plane of a and b, and a Born tensor is that of the atom at its site's listed position, with a row for each direction of the field. An element's sites are numbered in the structure's order.", "The listed frequencies are harmonic, at Γ and transverse, with each degenerate set given once. Stability away from Γ wasn't calculated.", "The remaining notes are on the crystal's structure and ground state.", "A crystal with this formula and space group has been made, but this one began from another, predicted structure, and needn't have the same arrangement of atoms.", "In our tests on oxides of divalent Mn or Ni, the gap in r²SCAN with a U was mostly too narrow, by up to 1.8 eV.", "r²SCAN+U can choose the wrong magnetic order, or give one to a crystal that really has none."], "structure": {"cell": {"a": 9.63, "b": 8.739, "c": 4.994, "beta": 108.16}, "sites": [["Ni", "4e", 0, 0.1038, 0.25], ["P", "8f", 0.2114, 0.4086, 0.239], ["O", "8f", 0.1246, 0.0752, 0.6619], ["O", "8f", 0.1476, 0.2533, 0.1919], ["O", "8f", 0.1466, 0.495, 0.4566]], "relaxed_in": "r²SCAN+U (U = 2.4 eV on Ni)", "starting_structure": "a calculated one from the Alexandria database"}, "values": {"static_permittivity": 5.84, "electronic_permittivity": 2.79, "ionic_permittivity": 3.05, "refractive_index": 1.67, "principal_refractive_indices": [1.661, 1.671, 1.679], "birefringence": 0.018, "reflectance_below_the_gap": 0.063, "electronic_polarisability_Å3_per_formula_unit": 8.91, "static_permittivity_tensor": [[5.01, 0, -0.36], [0, 5.56, 0], [-0.36, 0, 6.94]], "electronic_permittivity_tensor": [[2.77, 0, 0.02], [0, 2.82, 0], [0.02, 0, 2.78]], "born_charges_e": [{"site": "Ni", "mean": 2.28, "tensor": [[2.49, 0, 0.21], [0, 2.3, 0], [0.16, 0, 2.04]]}, {"site": "P", "mean": 3.83, "tensor": [[3.46, 0.53, -0.22], [0.04, 3.82, 0.08], [-0.16, 0.07, 4.2]]}, {"site": "O1", "mean": -1.6, "tensor": [[-2.01, -0.43, -0.37], [-0.31, -1.23, 0.12], [-0.36, 0.07, -1.56]]}, {"site": "O2", "mean": -1.56, "tensor": [[-1.4, -0.71, 0.02], [-0.58, -2.17, -0.08], [0.02, -0.11, -1.1]]}, {"site": "O3", "mean": -1.81, "tensor": [[-1.29, 0.35, 0.47], [0.29, -1.57, -0.96], [0.42, -1.15, -2.56]]}], "infrared_active_frequencies_cm-1": [115, 143, 194, 233, 253, 284, 322, 346, 379, 380, 394, 464, 477, 510, 554, 578, 688, 774, 888, 1035, 1061, 1099, 1259, 1267], "permittivity_that_each_adds": [0.12, 0.24, 0.05, 0.08, 0.09, 0.41, 0.02, 0.09, 0.02, 0.0, 0.06, 0.8, 0.02, 0.21, 0.01, 0.03, 0.06, 0.0, 0.32, 0.06, 0.04, 0.12, 0.11, 0.07], "other_optical_frequencies_cm-1": [110, 123, 167, 170, 182, 204, 221, 270, 295, 310, 358, 365, 369, 389, 457, 491, 562, 562, 573, 721, 780, 892, 1039, 1072, 1163, 1247, 1247], "highest_polar_longitudinal_frequency_cm-1": 1352}, "ground_state": {"method": "r²SCAN+U", "program": "dft", "energy_above_hull_meV_per_atom": 0, "magnetic_order": "antiferromagnetic"}, "notes_on_the_results": {"notes": ["Of the 3.05 that the ions add to the mean permittivity, 0.80 comes from the vibration at 464 cm⁻¹ (kinetic energy 64% O and 32% P), 0.41 from that at 284 cm⁻¹ (51% O and 45% Ni) and 0.32 from that at 888 cm⁻¹ (85% O and 15% P). The lowest vibration that adds 0.1 or more is at 115 cm⁻¹ (87% O), and adds 0.12. The polar vibrations' mean frequency, weighted by what each adds and taken over inverse squares, is 286 cm⁻¹.", "The lowest optical vibration's kinetic energy is 81% O and 19% P, and the highest one's 59% O and 41% P.", "The structure's symmetry forbids piezoelectricity.", "For comparison, the crystal was relaxed again and calculated wholly in PBEsol, with a U of 6.2 eV on Ni. Its volume there is 0.6% larger. Its gap on the k-mesh is then 4.55 eV. That gives a mean electronic permittivity of 3.04 and a static one of 6.28, with the lowest vibration at 104 cm⁻¹. That relaxation, and any run in PBEsol with phonons or Berry phases, count in this record's times, but not in its values."]}, "run_times": {"this_property": ["r²SCAN+U finite-difference Γ-point phonons with their ground state (36 atoms, 24 k-points, spin-polarised): 10 min on 16 vCPUs (Intel Xeon).", "r²SCAN+U single point with Berry-phase polarisation, 28 runs (36 atoms, 45 k-points, spin-polarised): 12 to 85 s each on 16 vCPUs (Intel Xeon), summing to 26 min.", "HSE06 single point (36 atoms, 6 k-points, spin-polarised): 32 s on 16 vCPUs (Intel Xeon).", "HSE06 DFPT permittivity and Born charges with their ground state (36 atoms, 6 k-points, spin-polarised): 25 min on 16 vCPUs (Intel Xeon).", "PBEsol+U single point (36 atoms, 24 k-points, spin-polarised): 18 s on 4 vCPUs (AMD EPYC).", "PBEsol+U single point (36 atoms, 108 k-points, spin-polarised): 19 s on 16 vCPUs (AMD EPYC).", "PBEsol+U relaxation (36 atoms, 24 k-points, spin-polarised, 8 steps): 16 s on 16 vCPUs (AMD EPYC).", "PBEsol+U single point with band energies, 2 runs (36 atoms, 108 k-points, spin-polarised): 21 s (bands at 16 k-points) and 38 s (bands at 68 k-points) on 16 vCPUs (AMD EPYC).", "PBEsol+U DFPT Γ-point phonons, permittivity and Born charges with their ground state (36 atoms, 24 k-points, further k-points of its own for the field's response, spin-polarised): 4.3 min on 16 vCPUs (Intel Xeon).", "Together these used 18 vCPU-hours."]}}